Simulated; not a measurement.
{"formula": "Sr13Mn8O30", "space_group": "P-1", "property": "orbital make-up of the electronic states", "method": {"name": "r²SCAN+U (U = 1.7 eV on Mn), with Löwdin's projections of the states", "program": "our DFT code", "known_error": "In our tests on eleven compounds of Cr to Ni, VASP's U, which acts on other orbitals than our DFT code's, gave the d states 1 to 9 points more of the valence edge, in one made the lowest empty state another band's, and moved the d states' centre up by up to 0.4 eV and the anion's p down by up to 0.6 in the five where those were compared, while another choice of orbitals often changes a share by 10 to 60% of itself."}, "notes": ["Our DFT code projects the states on free atoms' orbitals, made orthogonal by Löwdin's method, and our own script averages over energy, so counts and shares are approximate.", "A shell's centre is the mean energy of the middle 80% of its filled states, over all its element's atoms, and its marks are the means around their 10% and 90% points. Its count includes its share of the bonds, so a formally empty shell has one too.", "What a shell has below the lowest energy that is counted, as in the 2s bands of N, O and F, is left out, so its count can be short.", "Energies are from the valence-band top, and states are counted down to −12 eV. A shell may have gaps between its marks, so its centre is a mean and needn't be a level. Weight in a distant band can pull a mark far out, and the centre too.", "The U lowers the filled states of the shell that it acts on and raises the empty ones, so these figures depend on its size.", "The shares of the highest filled and the lowest empty state are means over any states that are degenerate with them. Those within 0.3 eV can differ, since a flatter band nearby can outweigh that state.", "The rest of the states lies in shells that aren't named, such as most elements' outer s, or in no orbital, as between the atoms. Most metals' empty p shells aren't projected on, so their neighbours' counts and shares take in part of that weight.", "The empty d shell of Sr is projected on for the shares, and not for the counts.", "The d shell of Sr is wide enough to take in part of the neighbours' states, so its weight in the filled states can be too high.", "The remaining notes are on the crystal's structure and ground state.", "In our tests on oxides, the gap in r²SCAN with a U missed measured ones by 0.5 eV on average, and was about as often too wide as too narrow.", "r²SCAN+U can choose the wrong magnetic order, or give one to a crystal that really has none."], "caution": "The crystal's structure or ground state is in some doubt; see the notes after the results.", "structure": {"cell": {"a": 6.784, "b": 9.658, "c": 10.506, "alpha": 90.77, "beta": 91.83, "gamma": 90.82}, "sites": [["Sr", "1a", 0, 0, 0], ["Sr", "2i", 0.1443, 0.8481, 0.304], ["Sr", "2i", 0.1448, 0.6446, 0.7863], ["Sr", "2i", 0.3277, 0.504, 0.1832], ["Sr", "2i", 0.3302, 0.9977, 0.6781], ["Sr", "2i", 0.5014, 0.3167, 0.4699], ["Sr", "2i", 0.4998, 0.1883, 0.9693], ["Mn", "2i", 0.0858, 0.3323, 0.9278], ["Mn", "2i", 0.0852, 0.1664, 0.4252], ["Mn", "2i", 0.2797, 0.1671, 0.2196], ["Mn", "2i", 0.2828, 0.3306, 0.7213], ["O", "1b", 0, 0, 0.5], ["O", "1c", 0, 0.5, 0], ["O", "2i", 0.0102, 0.0985, 0.2541], ["O", "2i", 0.0153, 0.3931, 0.762], ["O", "2i", 0.1641, 0.7283, 0.0388], ["O", "2i", 0.1715, 0.7869, 0.5462], ["O", "2i", 0.174, 0.1719, 0.8425], ["O", "2i", 0.1869, 0.3163, 0.336], ["O", "2i", 0.1886, 0.2763, 0.086], ["O", "2i", 0.1923, 0.2212, 0.5836], ["O", "2i", 0.3354, 0.0807, 0.382], ["O", "2i", 0.339, 0.4147, 0.8874], ["O", "2i", 0.3357, 0.014, 0.1201], ["O", "2i", 0.3732, 0.4819, 0.6411], ["O", "2i", 0.4682, 0.7603, 0.7867], ["O", "2i", 0.4732, 0.7522, 0.2822]], "relaxed_in": "r²SCAN+U (U = 1.7 eV on Mn)", "starting_structure": "a calculated one from the Materials Project"}, "values": {"filled_shells": {"Mn 3d": {"electrons_per_atom": 4.8, "centre_eV": -3.48, "lower_mark_eV": -5.3, "upper_mark_eV": -0.7}, "O 2p": {"electrons_per_atom": 5.1, "centre_eV": -1.99, "lower_mark_eV": -4.3, "upper_mark_eV": -0.3}}, "shares_within_0.3_eV_of_the_valence_band_top_percent": {"O 2p": 83, "Mn 3d": 12, "Sr 4d": 3, "the rest": 2}, "shares_within_0.3_eV_of_the_conduction_band_bottom_percent": {"O 2p": 94, "Sr 4d": 3, "Mn 3d": 1, "the rest": 2}, "shares_of_the_highest_filled_state_percent": {"O 2p": 81, "Mn 3d": 15, "Sr 4d": 2, "the rest": 2}, "shares_of_the_lowest_empty_state_percent": {"O 2p": 92, "Sr 4d": 4, "Mn 3d": 2, "the rest": 2}}, "ground_state": {"method": "r²SCAN+U", "program": "our DFT code", "energy_above_hull_meV_per_atom": 47, "magnetic_order": "ferrimagnetic"}, "notes_on_the_results": {"notes": ["The remaining notes are on the crystal's structure and ground state.", "Its opposed Mn moments are equal, as in an antiferromagnet, and it counts as ferrimagnetic only because no symmetry relates their sites.", "The electrons with a U may settle in several states, and this is the lowest that a search found in this cell."]}, "run_times": {"this_property": ["Our DFT code, r²SCAN+U single point with density of states, 2 runs (51 atoms, 45 k-points, 288-point k-mesh for the density of states, spin-polarised): 19 min each on 16 vCPUs (Intel Xeon).", "Of these, the runs added for the analysis of the shells (methods run: r²SCAN+U) used 4.9 vCPU-hours.", "Of these, the runs added for the analysis of the band edges (methods run: r²SCAN+U) used 5.0 vCPU-hours.", "A calculation may also rest on runs that weren't added for it."]}}